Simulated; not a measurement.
{"material": "P6/mmm TaB₂(10-11) on P6/mmm HfB₂(10-11)", "family": "joints between two conductors", "design": {"substrate": "HfB2", "film": "TaB2", "fit": 1}, "method": "One abrupt interface between two stoichiometric slabs in vacuum, at 0 K, with the film strained to the substrate. Indices are on the axes of each space group's standard setting. Each crystal was relaxed beforehand in r²SCAN+rVV10 in VASP. The learned potential PET-MAD ranked its faces and endings, and with D3 chose the arrangement, and but for magnetic metals and some other magnets set the film's thinning and inner displacements and each slab's far face, which DFT holds as they are. r²SCAN+rVV10 in our DFT code (PAW, 480 eV, dipole correction) relaxed up to 6 Å on each side of the interface, and the same atoms of each slab alone, for up to three pairs of endings. The values are those of the pair with the highest work of separation less the cost of its two cuts, which is the potential's less what the bare slabs gain in DFT.", "check_against_measurements": {"summary": "The works were compared with published values for 30 pairs. The 6 pairs of solid elements, whose values rest on estimated surface energies, were 0.27 J/m² off (root mean square), but the 24 of a metal on a carbide, nitride or boride, mostly measured as liquid drops and then raised by 28% (the median by which the solid metals' calculated surface energies exceed their liquids' measured surface tensions), were 1.3 J/m² too high on average, and their differences hardly beat predicting none (1.15 against 1.26 J/m²). The work functions of 41 faces, nearly all of elements, were 0.31 eV off, and 0.11 eV too low on average. Works between other compounds, and the distance, are unchecked. About a fifth of the library was added after this comparison: most of its magnets, ordered alloys and semimetals, every crystal of over 24 atoms, and those with Pr, Nd or a noble gas.", "properties": {"work of separation": {"bar": "missed, with an error in a change of 1.18 J/m², against a bar of 0.45 and 1.44 for predicting no change", "least_change_taken_as_resolved": "1.45 J/m²"}, "contact potential": {"bar": "missed, with an error in a change of 0.41 eV, against a bar of 0.30 and 0.82 for predicting no change", "least_change_taken_as_resolved": "0.45 eV"}}}, "warnings": ["Nothing tests how far the two crystals would react in time, or whether this interface could be grown. Other faces, endings or oxygen contents can give very different values."], "substrate": {"formula": "HfB2", "space_group": "P6/mmm", "lattice_lengths_A": [3.133, 3.133, 3.475], "face": "(10-11)", "cells_in_the_ending": 1, "outer_planes_before_relaxing": "B, Hf at 0.4 Å, B at 0.7 Å, B at 2.1 Å", "on_the_relaxed_bare_face": "each element's outermost atom lies at a depth of 0.0 Å for B and 0.2 Å for Hf", "bare_work_function_eV": 4.37}, "film": {"formula": "TaB2", "space_group": "P6/mmm", "lattice_lengths_A": [3.082, 3.082, 3.31], "face": "(10-11)", "cells_in_the_ending": 1, "outer_planes_before_relaxing": "B, Ta at 0.3 Å, B at 0.7 Å, B at 2.1 Å", "on_the_relaxed_bare_face": "each element's outermost atom lies at a depth of 0.0 Å for B and 0.4 Å for Ta", "note": "The lattice lengths are the unstrained crystal's, and the bare levels the strained film's.", "bare_work_function_eV": 4.54}, "fit": "1 cell of TaB₂(10-11) on 1 of HfB₂(10-11), with [1-210] along [1-210], in 13.8 Å² and 36 atoms; the film is strained by +3.7% and +1.7% in the plane and −0.6% along its normal", "values": {"work_of_separation_J_per_m2": 5.58, "shortest_distance_across_A": 1.8, "contact_potential_eV": 0.17}, "standard_errors": {}, "definitions": {"work_of_separation_J_per_m2": "The energy to part the interface into two relaxed slabs, with the film still strained.", "shortest_distance_across_A": "The shortest distance between an atom of the substrate and one of the film.", "contact_potential_eV": "The film's work function less the substrate's, on the bare faces that join."}, "search": ["the learned potential PET-MAD, with D3's dispersion, relaxed 32 placings, and has a work of separation of 6.18 J/m² for this one", "HfB₂ ends, before relaxing and in one cell of its face, in B, Hf at 0.4 Å, B at 0.7 Å, B at 2.1 Å", "TaB₂ ends, before relaxing and in one cell of its face, in B, Ta at 0.3 Å, B at 0.7 Å, B at 2.1 Å"], "other_endings": [], "bonding": "shortest distance across 1.80 Å (B–B, the film's atom first); contacts within 1.17 times their covalent radii and 0.7 Å of both atoms' shortest: B–B 7.2 per nm² at 1.80 Å, B–Hf 21.7 per nm² at 2.44–2.47 Å, Ta–B 21.7 per nm² at 2.47–2.48 Å, Ta–Hf 14.5 per nm² at 3.12–3.13 Å", "structure": {"cell_A": [[3.133, 0.0, 0.0], [-1.566, 4.409, 0.0], [0.0, 0.0, 38.4]], "symbols": "B Hf B B Hf B B Hf B B Hf B B Hf B B Hf B B Ta B B Ta B B Ta B B Ta B B Ta B B Ta B", "substrate_atoms": 18, "positions_from_the_learned_potential_A": [[0.0, 2.28, 7.43], [1.57, 0.42, 7.68], [1.57, 2.9, 7.91], [1.57, 4.04, 9.44], [-0.0, 2.13, 9.82], [1.57, 0.21, 10.12], [1.57, 1.33, 11.57], [1.57, 3.82, 11.92], [0.0, 1.88, 12.27], [-0.0, 3.0, 13.7], [1.57, 1.07, 14.05], [1.57, 3.55, 14.4], [-0.0, 0.25, 15.82], [-0.0, 2.73, 16.17], [1.57, 0.8, 16.52], [1.57, 1.91, 17.94], [1.57, 4.4, 18.29], [-0.0, 2.47, 18.64], [-0.0, 4.12, 30.97], [-0.0, 1.55, 30.59], [1.56, 3.45, 30.66], [1.56, 2.29, 28.96], [-0.0, 4.17, 28.6], [-0.0, 1.68, 28.29], [-0.0, 0.5, 26.91], [1.57, 2.41, 26.56], [-0.0, 4.34, 26.22], [-0.0, 3.18, 24.84], [-0.0, 0.7, 24.5], [1.56, 2.61, 24.16], [1.57, 1.45, 22.79], [-0.0, 3.36, 22.44], [-0.0, 0.88, 22.1], [1.57, 4.16, 20.73], [1.57, 1.68, 20.37], [-0.0, 3.59, 20.04]], "relaxed_positions_A": [[0.0, 2.28, 7.43], [1.57, 0.42, 7.68], [1.57, 2.9, 7.91], [1.57, 4.04, 9.44], [-0.0, 2.13, 9.82], [1.57, 0.21, 10.12], [1.57, 1.33, 11.57], [1.57, 3.82, 11.92], [0.0, 1.88, 12.27], [0.0, 3.0, 13.7], [1.57, 1.07, 14.06], [1.56, 3.56, 14.41], [-0.0, 0.26, 15.84], [-0.0, 2.74, 16.2], [1.56, 0.82, 16.55], [1.56, 1.94, 17.98], [1.56, 4.42, 18.34], [-0.0, 2.5, 18.68], [0.01, 4.16, 31.0], [0.01, 1.59, 30.62], [1.57, 3.5, 30.69], [1.57, 2.34, 29.0], [0.01, 4.22, 28.64], [0.01, 1.73, 28.32], [0.01, 0.55, 26.94], [1.57, 2.46, 26.6], [0.01, 4.39, 26.25], [0.01, 3.23, 24.88], [0.01, 0.74, 24.53], [1.57, 2.65, 24.19], [1.57, 1.5, 22.83], [-0.01, 3.4, 22.49], [0.0, 0.93, 22.13], [1.56, 4.2, 20.77], [1.57, 1.72, 20.43], [-0.01, 3.63, 20.08]], "largest_force_eV_per_A": 0.022}, "run_times": ["structure search with the learned potential PET-MAD and D3 (36 atoms): 89 s on 16 vCPUs (Intel Xeon).", "r²SCAN+rVV10 relaxation of a slab in our DFT code, 3 runs (18 to 36 atoms): 19 to 117 s each on 16 vCPUs (AMD EPYC, Intel Xeon).", "r²SCAN+rVV10 single point of a slab in our DFT code, 3 runs (18 to 36 atoms): 14 to 85 s each on 16 vCPUs (AMD EPYC, Intel Xeon)."]}